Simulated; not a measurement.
{"formula": "Mg3CrBr8", "space_group": "C2/m", "property": "electric field gradients and quadrupole couplings", "method": {"name": "r²SCAN+U+rVV10 (U = 1 eV on Cr)", "program": "dft", "known_error": "In our tests on 74 crystals, none a known magnet or with a U, 83 quadrupole couplings lay typically 10% from the measured ones, but small ones can be far off, and in four salts with nearly degenerate d orbitals Fe's Mössbauer splittings were mostly 1.6 to 3 times too large."}, "notes": ["The gradients are for atoms at rest. Vzz is the tensor's principal value of largest size. A coupling is the size of eQVzz/h, for the isotope's tabulated quadrupole moment Q (Stone, IAEA, INDC(NDS)-0833, 2021). A site's number counts its element's sites in the structure's order.", "The gradients are those of the magnetic state, whose order, uneven filling of the orbitals or slight distortion can give a site a gradient or an asymmetry that the structure's symmetry forbids. Where it makes a site's atoms differ, the largest is given. An NQR line leaves out the hyperfine field of that order, which would split it.", "The remaining notes are on the crystal's structure and ground state.", "In our tests on five chlorides and bromides, the gap in r²SCAN with a U was up to 1.5 eV too narrow.", "r²SCAN+U+rVV10 can choose the wrong magnetic order, or give one to a crystal that really has none."], "caution": "Some of these results are doubtful; see the notes after them.", "values": {"sites": {"Mg1": {"Vzz_1e21_V_per_m2": 0.087, "asymmetry": 0.81, "isotope": "25Mg", "quadrupole_coupling_size_MHz": 0.418, "highest_NQR_line_MHz": 0.114}, "Mg2": {"Vzz_1e21_V_per_m2": 0.49, "asymmetry": 0.9, "isotope": "25Mg", "quadrupole_coupling_size_MHz": 2.37, "highest_NQR_line_MHz": 0.638}, "Cr": {"Vzz_1e21_V_per_m2": 10.5, "asymmetry": 0.04, "isotope": "53Cr", "quadrupole_coupling_size_MHz": 37.9, "highest_NQR_line_MHz": 19.0}, "Br1": {"Vzz_1e21_V_per_m2": -3.37, "asymmetry": 0.43, "Vzz_axis": "at 52° to its shortest bond (to Mg)", "isotope": "79Br", "quadrupole_coupling_size_MHz": 25.1, "highest_NQR_line_MHz": 12.9}, "Br2": {"Vzz_1e21_V_per_m2": 9.44, "asymmetry": 0.41, "Vzz_axis": "towards a neighbouring Cr", "isotope": "79Br", "quadrupole_coupling_size_MHz": 70.5, "highest_NQR_line_MHz": 36.2}, "Br3": {"Vzz_1e21_V_per_m2": -3.06, "asymmetry": 0.12, "Vzz_axis": "at 58° to its shortest bond (to Mg)", "isotope": "79Br", "quadrupole_coupling_size_MHz": 22.9, "highest_NQR_line_MHz": 11.5}}}, "structure": {"cell": {"a": 13.134, "b": 7.727, "c": 7.71, "beta": 125.71}, "sites": [["Mg", "2a", 0, 0, 0], ["Mg", "4e", 0.25, 0.25, 0], ["Cr", "2b", 0, 0.5, 0], ["Br", "4i", 0.2499, 0, 0.2395], ["Br", "4i", 0.2606, 0, 0.7653], ["Br", "8j", 0.0028, 0.2445, 0.7582]], "relaxed_in": "r²SCAN+U+rVV10 (U = 1 eV on Cr)", "starting_structure": "a calculated one from the Alexandria database"}, "ground_state": {"method": "r²SCAN+U+rVV10", "program": "dft", "energy_above_hull_meV_per_atom": 10, "magnetic_order": "antiferromagnetic", "kind_of_order_is_decided_in_this_method": false}, "notes_on_the_results": {"notes": ["By Löwdin's projections, Br1's p orbital along the axis of Vzz holds 1.91 electrons, and the two across it 1.89 each on average; Br2's p orbital along the axis of Vzz holds 1.78 electrons, and the two across it 1.90 each on average; Br3's p orbital along the axis of Vzz holds 1.90 electrons, and the two across it 1.87 each on average. These counts move charge from anions to cations, so they compare only between sites with like neighbours, and to about 0.03 electron. In our tests an imbalance of under 0.2 electron followed the gradient poorly.", "Where the asymmetry is near 1, Vzz's sign and axis say little.", "The remaining notes are on the crystal's structure and ground state.", "The magnetic order is undecided, since the lowest states are too close to rank with confidence.", "The gap depends on the order: in r²SCAN+U+rVV10 and on the same k-points, another state, with a net moment of 4.0 μB per formula unit, has a gap that is 0.42 eV narrower.", "The electrons with a U may settle in several states, and this is the lowest that a search found in this cell."]}, "run_times": {"this_property": ["r²SCAN+U+rVV10 single point with electric field gradients (24 atoms, 64 k-points, spin-polarised): 64 s on 16 vCPUs (Intel Xeon).", "r²SCAN+U+rVV10 single point (24 atoms, 64 k-points, spin-polarised): 81 s on 16 vCPUs (Intel Xeon).", "Together these used 39 vCPU-minutes."]}}